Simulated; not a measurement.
{"formula": "SrLaMo2O8", "space_group": "I-4", "property": "magnetic ordering temperature, exchange couplings and magnons", "method": {"name": "r²SCAN+U (U = 2.7 eV on Mo) fit to collinear orders' energies, with a classical Monte Carlo", "program": "The DFT code and UppASD 6.0.2", "known_error": "On oxides and fluorides with a U it was mostly too low, and came within a quarter of the measured ordering temperature for 7 of 9 in our first test but only 1 of 11 in a second, where it gave 0.1 to 2 times the measured one, and it was far too high for a ferromagnetic iodide."}, "notes": ["These values belong to the calculated collinear order, which may well not be the real one, and another order would have others.", "The couplings are from the energies of collinear orders, with the relaxed crystal held. 6 runs were made, in cells of up to 24 atoms. The k-meshes have 30 to 36 points.", "They are fitted to E = −Σ J e·e over pairs of unit vectors, so a positive J favours parallel spins. There are 3 couplings, out to 7.6 Å, which take in those of longer bonds. They have as many terms as there are energies, so nothing tests the fit.", "The model leaves out anisotropy, which can hold a collinear order against a small gain.", "The Curie–Weiss temperature is much rougher than an ordering temperature, and can have the wrong sign where couplings compete.", "A coupling's neighbours are the number of such pairs that an atom of its first site has, on average.", "With the same couplings, quantum spins S would have mean-field and Curie–Weiss temperatures (S + 1)/S times as large as these classical ones.", "With a U the couplings and magnons may still be too strong. Classical spins order too low, which can hide that in the temperature.", "An element's sites are numbered as they come in the structure.", "The remaining notes are on the crystal's structure and ground state.", "The gap in r²SCAN+U may be too narrow, but a U on Mo or W can also open a gap in a crystal that is really a metal.", "r²SCAN+U can choose the wrong magnetic order, or give one to a crystal that really has none.", "A U can give moments to a compound with one d electron that really has none, as it does the metal SrVO₃, and VO₂, whose ions really pair."], "caution": "Some of these results are doubtful; see the notes after them.", "structure": {"cell": {"a": 5.398, "c": 11.857}, "sites": [["Sr", "2a", 0, 0, 0], ["La", "2c", 0, 0.5, 0.25], ["Mo", "2b", 0, 0, 0.5], ["Mo", "2d", 0, 0.5, 0.75], ["O", "8g", 0.1452, 0.2345, 0.4184], ["O", "8g", 0.1585, 0.7513, 0.8269]], "relaxed_in": "r²SCAN+U (U = 2.7 eV on Mo)", "starting_structure": "a calculated one from the Alexandria database"}, "values": {"neel_temperature_K": 2.4, "mean_field_temperature_K": 5.7, "curie_weiss_temperature_K": -4.0, "model_keeps_the_order": false, "magnon_bandwidth_meV": null, "mean_spins_with_what_they_induce_μB": {"Mo2": 1.0}, "chief_couplings": [{"pair": "Mo2–Mo2", "distance_Å": 5.4, "neighbours": 4, "spins": "half opposed", "J_meV": 0.07}, {"pair": "Mo2–Mo2", "distance_Å": 7.05, "neighbours": 8, "spins": "half opposed", "J_meV": 0.02}, {"pair": "Mo2–Mo2", "distance_Å": 7.63, "neighbours": 4, "spins": "opposed", "J_meV": -0.37}]}, "ground_state": {"method": "r²SCAN+U", "program": "dft", "energy_above_hull_meV_per_atom": 30, "magnetic_order": "antiferromagnetic"}, "notes_on_the_results": {"notes": ["All of one atom's couplings add up to: Mo2 +1.47 meV. In such a sum each counts as positive where it favours this order. In the model, parallel spins lie 1.2 meV per spin above this order, with the structure held.", "Cooled in UppASD, the model ends in a spiral or canted state, under 0.01 meV per spin below this order. That gain is 0.2% of the cooled state's energy. In that state the Mo2–Mo2 pairs at 7.05 Å that are opposed in this order have a mean cosine of +0.07, and the Mo2–Mo2 pairs at 7.05 Å that are parallel in this order have a mean cosine of 0.00.", "In a classical Monte Carlo (UppASD) the cooled state orders at 2.4 K, against 5.7 K in mean field. That state isn't the collinear order that was calculated, but is nearly level with it and has no net moment either, so its temperatures are taken for the crystal's. In one direction its order has next to no stiffness, since its layers or chains are hardly coupled or since couplings cancel, and a lone layer or chain of such spins never quite orders. So the Monte Carlo's figure is only an estimate: the temperature at which the order spreads across the finite sample that was simulated, or across one of its layers. Whether and where the real crystal orders would depend on its anisotropy and on quantum fluctuations, which are left out."]}, "run_times": {"this_property": ["r²SCAN+U single point, 4 runs (24 atoms, spin-polarised): from 18 s to 21 s (both of those: 36 k-points) on 16 vCPUs (AMD EPYC), summing to 79 s.", "r²SCAN+U single point, 2 runs (24 atoms, 36 k-points, spin-polarised): 30 to 31 s each on 4 vCPUs (AMD EPYC).", "UppASD, classical Heisenberg Monte Carlo temperature scan with the model's ground state and spin waves (2 spins and 16 couplings per cell, supercells of some thousands of spins): 2.2 min on 16 vCPUs (AMD EPYC).", "Together these used 60 vCPU-minutes."]}}